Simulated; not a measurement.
{"formula": "ZrC", "space_group": "Fm-3m", "property": "dilute substitutional solute", "of": {"solute": "Si"}, "method": {"name": "r²SCAN supercell, relaxed in a fixed cell and corrected for its strain", "program": "dft", "known_error": "In pure non-magnetic metals, plain r²SCAN missed 22 measured heats of solution by 0.13 eV on average and up to 0.5, 32 changes of volume by 0.6 Å³ and up to 3.8, with transition metals' the worst, and 18 bindings with a vacancy by 0.07 eV and up to 0.2, and all three heats at saturation were 0.3 to 0.7 eV too high; no compound was checked."}, "notes": ["One atom of Si took the place of one of C or Zr in a supercell of 54 atoms that repeats every 10.0 Å, and the atoms were relaxed in the fixed cell. Each of two unlike sites was calculated."], "caution": "Some of these results are doubtful; see the notes after them.", "structure": {"cell": {"a": 4.711}, "sites": [["Zr", "4a", 0, 0, 0], ["C", "4b", 0.5, 0.5, 0.5]], "relaxed_in": "r²SCAN", "starting_structure": "a measured one from the Crystallography Open Database"}, "values": {"replaces": "C", "heat_of_solution_from_its_element_eV": 1.34, "chemical_potential_of_the_replaced_atom_for_that_heat_from_its_element_eV": -1.29, "heat_of_solution_at_saturation_eV": 2.59, "change_of_volume_Å3_per_solute_atom": 11.9, "strongest_binding_with_a_neighbouring_vacancy_eV": 0.08, "that_vacancy_is_of": "C"}, "ground_state": {"method": "r²SCAN", "program": "dft", "energy_above_hull_meV_per_atom": 0, "magnetic_order": "none"}, "notes_on_the_results": {"notes": ["Its heat of solution on C is 1.34 eV, counted from Si (space group Fd-3m). That is for the growth of the host that favours the solute most, with a chemical potential, counted from the element at 0 K, of −1.29 eV for C, in equilibrium with solid Zr₁₀C₉ from the Materials Project. The heat would be 3.72 eV on Zr, in the growth that favours each. So those differences needn't be site preferences. The Si prefers the site of C to that of Zr by 3.67 eV where the host is grown poorest in C, and the site of C to that of Zr by 1.08 eV where it is poorest in Zr. At saturation the heat on C is 2.59 eV, with chemical potentials, counted from the elements at 0 K, of −0.28 eV for Si and −0.32 eV for C, in equilibrium with solid ZrSi from the Materials Project. The higher the heat at saturation, the less dissolves.", "With the Si on C, relaxing moves the nearest atoms: 6 Zr by 0.14 Å outwards. The Si stays on the site, and as nearest neighbours has 6 Zr at 2.49 Å. By the cell's stress and the host's bulk modulus, each atom of Si would swell the crystal by 11.9 Å³, or 91% of a mean atom's volume. For the fixed cell's strain, 0.09 eV has been taken off its energy there. For a large misfit, larger cells changed the heats by up to 0.2 eV in our three tests, and may change them by more. This state has no moments, and no run started with one on the solute.", "On Zr the Si would change the volume by −2.7 Å³, ends 0.60 Å off the site, and has 3 C at 1.93 Å.", "Its binding energy with a vacancy of C at 3.33 Å is 0.08 eV, so they attract. There the Si, which is on C, moves 0.05 Å towards the empty site. That is counted from the solute and the vacancy in cells of their own, with every cell corrected for its strain. A lone vacancy takes −0.04 eV on C and 9.00 eV on Zr, in the growth for which the heat of solution is given.", "With a vacancy of Zr at 2.36 Å, the Si moves over half way into the empty site, and the cell lies 6.46 eV under the two apart. That can part into other defects than those two, so it isn't counted as a binding, though it may be bound.", "No site between the atoms was calculated. Each cell was relaxed again after the Si, or a lone vacancy's neighbour, had been pushed 0.3 Å off its place, so that no symmetry could hold it. That lowered the cell's energy by 0.23 eV for the lone Si on Zr and 0.20 eV for the pair with a vacancy of Zr at 2.36 Å, and the results above are for those forms. A lower form may still have been missed. Zero-point motion and the entropy of vibrations are left out."]}, "run_times": {"this_property": ["Choice of a supercell: 3 s on 16 vCPUs (AMD EPYC).", "r²SCAN single point (2 atoms, 18×18×18 k-mesh): 3 s on 4 vCPUs (Intel Xeon 6975P-C).", "r²SCAN single point (53 atoms, 3×3×3 k-mesh, spin-polarised): 17 s on 16 vCPUs (AMD EPYC).", "r²SCAN single point, 2 runs (2 atoms, 18×18×18 k-mesh): 5 s each on 4 vCPUs (AMD EPYC).", "r²SCAN single point, 15 runs: from 15 s (54 atoms, 3×3×3 k-mesh, spin-polarised) to 2.6 min (53 atoms, 6×6×6 k-mesh) on 16 vCPUs (AMD EPYC), summing to 12 min.", "r²SCAN relaxation in a fixed cell, 19 runs (3×3×3 k-mesh): from 10 s (54 atoms, 3 steps) to 59 s (54 atoms, 6 steps) on 16 vCPUs (AMD EPYC), summing to 8.8 min.", "r²SCAN relaxation in a fixed cell (53 atoms, 3×3×3 k-mesh, 5 steps): 16 s on 16 vCPUs (AMD EPYC).", "Together these used 5.7 vCPU-hours.", "Its runs, timed or not, include those on the perfect crystal, but not any shared ones behind its elements' energies and its competing phases."]}}